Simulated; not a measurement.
{"material": "amorphous C₄₈B₄₂Si₁₀ at 2.847 g/cm³", "nominal_atomic_percent": {"B": 42.0, "C": 48.0, "Si": 10.0}, "how_its_cells_were_made": "Learned potentials (NEPs) cooled 6 melts of about 100 atoms (starting temperature 3900 to 4200 K) at 8.5 to 34 K/ps, at the stated density. Of several coolings of each, the amorphous one of lowest energy was annealed by the learned potential PET-MAD. The amorphous ones were 6 from the NEP fitted to PBEsol. VASP, in r²SCAN+rVV10 without spin, then relaxed each glass's atoms at 0 K. Springs hindered gas molecules from forming while it was hot. The density is an input. So fast a quench leaves far more dangling bonds than a real film has, and the composition may really crystallise or unmix.", "cell": "Number 1 of 6. One cell's values scatter about the glass's.", "atoms_in_the_cell": {"B": 42, "C": 48, "Si": 10}, "structure": {"method": "A learned potential's quench, last relaxed in r²SCAN+rVV10 by our DFT code.", "cubic_cell_side_angstrom": 9.145, "positions_angstrom": {"B": [[4.13, 8.73, 2.74], [6.17, 6.21, 2.45], [0.87, 5.55, 7.51], [5.59, 6.87, 7.47], [6.74, 8.88, 2.98], [0.51, 5.06, 3.92], [3.71, 5.37, 2.74], [2.66, 7.07, 7.8], [4.86, 0.75, 4.1], [4.12, 8.68, 0.11], [1.65, 0.26, 8.44], [6.79, 3.26, 3.31], [6.41, 5.26, 7.57], [3.54, 4.89, 5.15], [7.62, 4.83, 3.15], [8.5, 7.33, 1.93], [7.24, 1.12, 5.33], [8.69, 2.8, 5.39], [0.21, 7.35, 8.94], [2.62, 1.02, 2.93], [2.73, 4.66, 0.02], [0.72, 0.89, 1.2], [1.13, 1.68, 5.17], [7.56, 6.54, 7.28], [8.11, 0.63, 8.55], [8.1, 2.07, 3.65], [2.28, 3.36, 6.9], [5.36, 4.05, 0.8], [6.79, 2.93, 7.79], [5.54, 3.88, 5.73], [3.82, 3.39, 7.64], [1.93, 8.14, 1.7], [5.06, 7.05, 4.64], [2.5, 3.6, 2.73], [2.41, 3.79, 4.6], [6.58, 8.37, 6.64], [4.96, 1.77, 9.13], [3.47, 2.21, 6.47], [0.97, 4.13, 2.06], [2.98, 2.27, 0.73], [6.42, 8.78, 0.5], [1.49, 6.07, 2.08]], "C": [[7.6, 5.85, 1.99], [4.07, 3.19, 0.0], [1.61, 4.22, 7.97], [6.15, 3.11, 1.84], [9.03, 3.62, 1.05], [5.22, 7.71, 6.1], [8.01, 4.14, 5.62], [7.57, 8.61, 1.56], [9.05, 7.33, 3.45], [6.86, 4.16, 6.46], [4.29, 4.53, 6.55], [4.81, 1.45, 6.53], [3.15, 2.28, 2.27], [5.01, 5.34, 1.86], [8.22, 1.75, 6.34], [5.5, 7.8, 8.79], [8.19, 5.1, 4.58], [5.68, 1.49, 7.78], [2.97, 8.59, 8.12], [7.84, 7.59, 6.21], [2.38, 4.87, 1.67], [1.12, 3.67, 3.61], [6.42, 4.25, 8.76], [5.6, 2.92, 4.5], [0.38, 2.47, 4.07], [2.3, 2.57, 5.6], [6.56, 0.25, 7.89], [5.35, 0.54, 2.53], [0.24, 8.76, 8.24], [1.4, 0.29, 2.42], [8.68, 6.05, 8.25], [3.44, 0.22, 4.01], [3.87, 6.06, 4.23], [7.71, 0.57, 3.95], [3.57, 5.89, 8.53], [8.25, 2.08, 7.75], [5.66, 1.45, 5.24], [1.6, 6.66, 6.67], [5.33, 0.7, 1.0], [6.12, 7.3, 3.57], [1.2, 0.11, 5.32], [0.9, 7.11, 1.12], [1.1, 6.44, 3.58], [1.72, 1.57, 0.12], [2.63, 8.73, 5.1], [4.58, 5.62, 7.49], [8.3, 0.74, 1.04], [3.49, 8.02, 1.56]], "Si": [[3.82, 8.89, 6.52], [4.44, 6.69, 0.78], [7.66, 6.9, 4.53], [2.31, 6.87, 4.92], [7.81, 2.38, 1.65], [0.55, 2.86, 8.65], [0.4, 8.17, 6.55], [7.95, 4.98, 0.42], [4.84, 2.44, 2.86], [0.24, 9.05, 3.76]]}}, "density": {"method": "It's an input.", "g_per_cm3": 2.85}, "pressure": {"method": "The static pressure at that density, in r²SCAN+rVV10 by our DFT code.", "known_error": "It was within 1.5 GPa of VASP's in 19 films. It depends on the quench, and isn't a prediction of a deposited film's stress.", "gpa": 9.5}, "thermal_conductivity": {"method": "Calculated by the harmonic theory of Allen and Feldman, in r²SCAN+rVV10 without spin, by our plane-wave PAW DFT code. That relaxed the cell's atoms again at its volume, to 0.003 eV/Å, and found its force constants by perturbation theory, at 500 eV and the k-point (¼, ¼, ¼). They were interpolated to 4×4×4 wavevectors. The long-ranged forces of the Born charges are left out in this cell, where the filled and empty levels at that k-point, which may be a defect's, lie within 0.5 eV, and the levels there are smeared by 0.05 eV. A mode's diffusivity sums its couplings to the others by the heat flux, and we gave that sum's delta function a Gaussian's standard deviation of 2.3 meV, which is four spacings of the lower half of the modes. The modes have Bose–Einstein statistics, and the structure is frozen at every temperature. Anharmonicity, the long free paths of sound waves, any electrons' heat and a film's interfaces are left out.", "known_error": "It failed its check, and can read far too low. For 17 films of silicon nitride, silicon and carbon at room temperature, it gave a median 0.7 of the measured value, and 0.4 to 1.0 for eight in ten. It told them apart no better than one constant does. Hydrogenated silicon came out at a third of the measured value, and a bulk diamond-like carbon at under a tenth. Three carbon films read 0.8 to 1.5 at room temperature, and 0.4 to 0.9 at 100 K.", "cautions": ["Some of these results are doubtful; see the notes after them."], "at_300_k_w_per_m_k": 1.74, "along_x_y_and_z_at_300_k_w_per_m_k": [1.77, 1.61, 1.84], "by_temperature_w_per_m_k": {"100 K": 0.496, "150 K": 0.887, "200 K": 1.24, "250 K": 1.52, "300 K": 1.74, "400 K": 2.05, "500 K": 2.23, "600 K": 2.35}, "notes_on_the_results": {"cautions": ["In this cell, halving or doubling the Gaussian changes the value at 100 K by 26%."]}}, "run_times": ["r²SCAN+rVV10 relaxation, perturbation theory and Allen–Feldman sums in our DFT code (100 atoms): 279 s on 16 vCPUs (AMD EPYC)."]}